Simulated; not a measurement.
{"formula": "Ba3NI3", "space_group": "C2/m", "property": "band gap", "method": {"name": "HSE06, without phonons or spin–orbit coupling, but for the values that name the coupling", "program": "dft", "known_error": "In our tests on 150 semiconductors to which it gave 1 to 4 eV, HSE06 missed the measured gap by 0.3 eV on average, and was up to about 1 eV too narrow in ionic ones."}, "notes": ["The change that spin–orbit coupling makes to the gap is from HSE06 made self-consistent with it.", "Coordinates of k are in the reciprocal axes of the conventional cell."], "structure": {"cell": {"a": 9.543, "b": 14.145, "c": 8.577, "beta": 103.51}, "sites": [["Ba", "4i", 0.1024, 0, 0.3455], ["Ba", "8j", 0.2136, 0.3609, 0.2244], ["N", "4i", 0.1661, 0, 0.6529], ["I", "4g", 0, 0.1662, 0], ["I", "4h", 0, 0.2619, 0.5], ["I", "4i", 0.3879, 0, 0.1542]], "relaxed_in": "r²SCAN+rVV10", "starting_structure": "a calculated one from the Open Quantum Materials Database"}, "values": {"band_gap_eV": 2.74, "gap_type": "indirect", "valence_top_at": "zone-boundary point k = (0, 1, 0.5)", "conduction_bottom_at": "Γ", "least_direct_gap_eV": 2.86, "least_direct_gap_at": "Γ", "band_gap_with_spin_orbit_eV": 2.73, "least_direct_gap_with_spin_orbit_eV": 2.83}, "ground_state": {"method": "r²SCAN+rVV10", "program": "dft", "energy_above_hull_meV_per_atom": 0, "band_gap_eV": 2.15, "band_gap_with_spin_orbit_eV": 2.14, "magnetic_order": "none"}, "run_times": {"this_property": ["HSE06 single point with band energies (14 atoms, 3×3×3 k-mesh, bands at 6 k-points): 20 s on 32 vCPUs (Intel Xeon).", "HSE06 single point with band energies (14 atoms, 8 k-points, bands at 1 k-point): 11 s on 16 vCPUs (AMD EPYC).", "HSE06+SOC single point with band energies (14 atoms, 8 k-points, bands at 1 k-point): 83 s on 32 vCPUs (Intel Xeon).", "Together these used 58 vCPU-minutes."]}}